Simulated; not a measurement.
{"material": "amorphous In₀.₈Ti₀.₂O₁.₆ on GaN", "family": "amorphous insulators on GaN and silicon carbide", "design": {"channel": "GaN", "host": "In", "guest": "Ti", "share": 0.2, "nitrogen": 0}, "what": "one periodic stack of amorphous In₀.₈Ti₀.₂O₁.₆ and GaN(0001), with two interfaces", "formula": "Ga120In36Ti9H18N120O81", "method": "Quenched from the melt with the learned potential PET-MAD, and partly relaxed in r²SCAN with the channel's inner planes held. The barriers use this stack's line-up, HSE06 edges for the channel, and dielectric-dependent PBE0 edges for the vibrating glass. The channel is two mirrored halves, whose backs are capped with hydrogen and face each other across a gap.", "check_against_measurements": {"summary": "Barriers for holes were compared with 18 photoemission values from three groups, mostly of simple oxides on GaN. A change of insulator within one group's values was 0.63 eV off, against 1.03 eV for predicting no change, but among the metal oxides alone it was hardly better than predicting no change. Barriers for electrons failed the same check (1.6 eV off, no better than no change), and oxynitrides, the interface's own dipole and the other properties are unchecked.", "properties": {"barrier for holes": {"bar": "missed, with an error in a change of 0.63 eV, where 0.5 was allowed and predicting no change gives 1.03", "least_change_taken_as_resolved": "0.65 eV"}}, "failed": {"barrier for electrons": "an error in a change of 1.63 eV, against a bar of 0.50 and 1.60 for predicting no change"}}, "known_limit": "Against 12 measured cases on GaN and SiC, ten of this method's conduction edges were within about 0.8 eV, as often high as low. MgO's was about 3 eV too low, and that of an oxide of Al and Ti 1.5 eV too high. So a change in the barrier for electrons between insulators was no better than predicting none.", "caveats": ["By our own rule, a cell is partly crystallised if its cations' strongest Bragg peak is over half a perfect crystal's. Glassy ones have 0.15 to 0.4 of it, and some lie between.", "The hybrid's gaps of these glasses can miss those of real films by about 2 eV either way. Silica's is 9.9 eV against a measured 8.9 (Afanas'ev and Stesmans, 2000), and MgO's barriers on GaN are 2.3 eV for holes and 0.1 for electrons, against a measured 1.2 and 2.8 (Supardan and colleagues, 2019)."], "quench_ps": 13.8, "partly_crystallised": false, "strongest_bragg_peak_of_the_cations": 0.383, "barriers_ev": {"electrons": -0.82, "holes": 0.835}, "r2scan_gap_at_one_k_point_ev": 1.973, "largest_force_left_ev_angstrom": 0.122, "structure_from_learned_potential": {"lattice_angstrom": [[9.567, 5.524, 0.0], [-9.567, 5.524, 0.0], [0.0, 0.0, 47.053]], "sites_fractional": [["Ga", 0.0032, 0.4974, 0.5979], ["Ga", 0.1679, 0.8309, 0.5968], ["Ga", 0.0011, 0.9965, 0.5963], ["Ga", 0.1683, 0.3317, 0.5971], ["Ga", 0.3361, 0.6636, 0.5968], ["Ga", 0.3335, 0.1632, 0.5949], ["Ga", 0.5017, 0.4975, 0.5959], ["Ga", 0.6679, 0.8295, 0.5959], ["Ga", 0.5007, 0.998, 0.5954], ["Ga", 0.6693, 0.3307, 0.5963], ["Ga", 0.8364, 0.6628, 0.597], ["Ga", 0.8376, 0.1657, 0.5956], ["N", 0.17, 0.6652, 0.5833], ["N", 0.3333, 0.9969, 0.5823], ["N", 0.1669, 0.1643, 0.5827], ["N", 0.3355, 0.4982, 0.5829], ["N", 0.5011, 0.8299, 0.5825], ["N", 0.5012, 0.3309, 0.5823], ["N", 0.6693, 0.663, 0.5829], ["N", 0.8347, 0.996, 0.5824], ["N", 0.6689, 0.1647, 0.5826], ["N", 0.8363, 0.4968, 0.5832], ["N", 0.0019, 0.8306, 0.5827], ["N", 0.003, 0.3331, 0.5825], ["Ga", 0.167, 0.6664, 0.5417], ["Ga", 0.333, 0.9992, 0.541], ["Ga", 0.1663, 0.1666, 0.5413], ["Ga", 0.3334, 0.4997, 0.5414], ["Ga", 0.5, 0.8325, 0.5412], ["Ga", 0.5004, 0.3332, 0.5411], ["Ga", 0.6673, 0.6662, 0.5414], ["Ga", 0.8336, 0.9994, 0.5412], ["Ga", 0.6671, 0.1667, 0.5412], ["Ga", 0.8341, 0.4997, 0.5417], ["Ga", 0.0003, 0.833, 0.5414], ["Ga", 0.0006, 0.3339, 0.5414], ["N", 0.0, 0.5, 0.5275], ["N", 0.1667, 0.8333, 0.5275], ["N", 0.0, 0.0, 0.5275], ["N", 0.1667, 0.3333, 0.5275], ["N", 0.3333, 0.6667, 0.5275], ["N", 0.3333, 0.1667, 0.5275], ["N", 0.5, 0.5, 0.5275], ["N", 0.6667, 0.8333, 0.5275], ["N", 0.5, 0.0, 0.5275], ["N", 0.6667, 0.3333, 0.5275], ["N", 0.8333, 0.6667, 0.5275], ["N", 0.8333, 0.1667, 0.5275], ["Ga", 0.0, 0.5, 0.4859], ["Ga", 0.1667, 0.8333, 0.4859], ["Ga", 0.0, 0.0, 0.4859], ["Ga", 0.1667, 0.3333, 0.4859], ["Ga", 0.3333, 0.6667, 0.4859], ["Ga", 0.3333, 0.1667, 0.4859], ["Ga", 0.5, 0.5, 0.4859], ["Ga", 0.6667, 0.8333, 0.4859], ["Ga", 0.5, 0.0, 0.4859], ["Ga", 0.6667, 0.3333, 0.4859], ["Ga", 0.8333, 0.6667, 0.4859], ["Ga", 0.8333, 0.1667, 0.4859], ["N", 0.1667, 0.6667, 0.4723], ["N", 0.3333, 1.0, 0.4723], ["N", 0.1667, 0.1667, 0.4723], ["N", 0.3333, 0.5, 0.4723], ["N", 0.5, 0.8333, 0.4723], ["N", 0.5, 0.3333, 0.4723], ["N", 0.6667, 0.6667, 0.4723], ["N", 0.8333, 1.0, 0.4723], ["N", 0.6667, 0.1667, 0.4723], ["N", 0.8333, 0.5, 0.4723], ["N", 0.0, 0.8333, 0.4723], ["N", 1.0, 0.3333, 0.4723], ["Ga", 0.1667, 0.6667, 0.4307], ["Ga", 0.3333, 1.0, 0.4307], ["Ga", 0.1667, 0.1667, 0.4307], ["Ga", 0.3333, 0.5, 0.4307], ["Ga", 0.5, 0.8333, 0.4307], ["Ga", 0.5, 0.3333, 0.4307], ["Ga", 0.6667, 0.6667, 0.4307], ["Ga", 0.8333, 1.0, 0.4307], ["Ga", 0.6667, 0.1667, 0.4307], ["Ga", 0.8333, 0.5, 0.4307], ["Ga", 0.0, 0.8333, 0.4307], ["Ga", 1.0, 0.3333, 0.4307], ["N", 0.0, 0.5, 0.4171], ["N", 0.1667, 0.8333, 0.4171], ["N", 0.0, 0.0, 0.4171], ["N", 0.1667, 0.3333, 0.4171], ["N", 0.3333, 0.6667, 0.4171], ["N", 0.3333, 0.1667, 0.4171], ["N", 0.5, 0.5, 0.4171], ["N", 0.6667, 0.8333, 0.4171], ["N", 0.5, 0.0, 0.4171], ["N", 0.6667, 0.3333, 0.4171], ["N", 0.8333, 0.6667, 0.4171], ["N", 0.8333, 0.1667, 0.4171], ["Ga", 0.0, 0.5, 0.3755], ["Ga", 0.1667, 0.8333, 0.3755], ["Ga", 0.0, 0.0, 0.3755], ["Ga", 0.1667, 0.3333, 0.3755], ["Ga", 0.3333, 0.6667, 0.3755], ["Ga", 0.3333, 0.1667, 0.3755], ["Ga", 0.5, 0.5, 0.3755], ["Ga", 0.6667, 0.8333, 0.3755], ["Ga", 0.5, 0.0, 0.3755], ["Ga", 0.6667, 0.3333, 0.3755], ["Ga", 0.8333, 0.6667, 0.3755], ["Ga", 0.8333, 0.1667, 0.3755], ["N", 0.1667, 0.6667, 0.3619], ["N", 0.3333, 1.0, 0.3619], ["N", 0.1667, 0.1667, 0.3619], ["N", 0.3333, 0.5, 0.3619], ["N", 0.5, 0.8333, 0.3619], ["N", 0.5, 0.3333, 0.3619], ["N", 0.6667, 0.6667, 0.3619], ["N", 0.8333, 1.0, 0.3619], ["N", 0.6667, 0.1667, 0.3619], ["N", 0.8333, 0.5, 0.3619], ["N", 0.0, 0.8333, 0.3619], ["N", 1.0, 0.3333, 0.3619], ["H", 0.3333, 1.0, 0.3402], ["H", 0.1667, 0.1667, 0.3402], ["H", 0.3333, 0.5, 0.3402], ["H", 0.5, 0.8333, 0.3402], ["H", 0.6667, 0.6667, 0.3402], ["H", 0.6667, 0.1667, 0.3402], ["H", 0.8333, 0.5, 0.3402], ["H", 0.0, 0.8333, 0.3402], ["H", 1.0, 0.3333, 0.3402], ["Ga", 0.9974, 0.5008, 0.0021], ["Ga", 0.1666, 0.8362, 0.9996], ["Ga", 0.9965, 0.9996, 0.9983], ["Ga", 0.1647, 0.3297, 0.0008], ["Ga", 0.334, 0.6661, 0.0067], ["Ga", 0.3282, 0.1641, 0.9993], ["Ga", 0.4996, 0.5014, 0.9975], ["Ga", 0.6657, 0.8311, 0.9987], ["Ga", 0.5016, 0.0019, 0.9996], ["Ga", 0.6633, 0.3342, 0.9995], ["Ga", 0.8297, 0.6667, 0.9996], ["Ga", 0.833, 0.1701, 0.0001], ["N", 0.1669, 0.6685, 0.0137], ["N", 0.3332, 0.0005, 0.0137], ["N", 0.1626, 0.1631, 0.014], ["N", 0.3308, 0.4975, 0.014], ["N", 0.5009, 0.833, 0.0139], ["N", 0.4947, 0.3323, 0.0126], ["N", 0.6654, 0.6662, 0.0136], ["N", 0.8309, 0.0004, 0.0131], ["N", 0.6666, 0.1701, 0.0137], ["N", 0.8313, 0.502, 0.0142], ["N", 0.9976, 0.8331, 0.0128], ["N", 0.0013, 0.3361, 0.0142], ["Ga", 0.1656, 0.6673, 0.0559], ["Ga", 0.3336, 0.0006, 0.0548], ["Ga", 0.166, 0.1653, 0.055], ["Ga", 0.3335, 0.498, 0.0557], ["Ga", 0.5024, 0.8351, 0.0557], ["Ga", 0.4992, 0.3331, 0.0543], ["Ga", 0.6665, 0.6665, 0.0547], ["Ga", 0.8335, 1.0, 0.0544], ["Ga", 0.6671, 0.1677, 0.0549], ["Ga", 0.8322, 0.5003, 0.0553], ["Ga", 0.9992, 0.8335, 0.0545], ["Ga", 0.0001, 0.3331, 0.0554], ["N", 0.0, 0.5, 0.0688], ["N", 0.1667, 0.8333, 0.0688], ["N", 0.0, 0.0, 0.0688], ["N", 0.1667, 0.3333, 0.0688], ["N", 0.3333, 0.6667, 0.0688], ["N", 0.3333, 0.1667, 0.0688], ["N", 0.5, 0.5, 0.0688], ["N", 0.6667, 0.8333, 0.0688], ["N", 0.5, 0.0, 0.0688], ["N", 0.6667, 0.3333, 0.0688], ["N", 0.8333, 0.6667, 0.0688], ["N", 0.8333, 0.1667, 0.0688], ["Ga", 0.0, 0.5, 0.1104], ["Ga", 0.1667, 0.8333, 0.1104], ["Ga", 0.0, 0.0, 0.1104], ["Ga", 0.1667, 0.3333, 0.1104], ["Ga", 0.3333, 0.6667, 0.1104], ["Ga", 0.3333, 0.1667, 0.1104], ["Ga", 0.5, 0.5, 0.1104], ["Ga", 0.6667, 0.8333, 0.1104], ["Ga", 0.5, 0.0, 0.1104], ["Ga", 0.6667, 0.3333, 0.1104], ["Ga", 0.8333, 0.6667, 0.1104], ["Ga", 0.8333, 0.1667, 0.1104], ["N", 0.1667, 0.6667, 0.124], ["N", 0.3333, 1.0, 0.124], ["N", 0.1667, 0.1667, 0.124], ["N", 0.3333, 0.5, 0.124], ["N", 0.5, 0.8333, 0.124], ["N", 0.5, 0.3333, 0.124], ["N", 0.6667, 0.6667, 0.124], ["N", 0.8333, 1.0, 0.124], ["N", 0.6667, 0.1667, 0.124], ["N", 0.8333, 0.5, 0.124], ["N", 0.0, 0.8333, 0.124], ["N", 1.0, 0.3333, 0.124], ["Ga", 0.1667, 0.6667, 0.1656], ["Ga", 0.3333, 1.0, 0.1656], ["Ga", 0.1667, 0.1667, 0.1656], ["Ga", 0.3333, 0.5, 0.1656], ["Ga", 0.5, 0.8333, 0.1656], ["Ga", 0.5, 0.3333, 0.1656], ["Ga", 0.6667, 0.6667, 0.1656], ["Ga", 0.8333, 1.0, 0.1656], ["Ga", 0.6667, 0.1667, 0.1656], ["Ga", 0.8333, 0.5, 0.1656], ["Ga", 0.0, 0.8333, 0.1656], ["Ga", 1.0, 0.3333, 0.1656], ["N", 0.0, 0.5, 0.1792], ["N", 0.1667, 0.8333, 0.1792], ["N", 0.0, 0.0, 0.1792], ["N", 0.1667, 0.3333, 0.1792], ["N", 0.3333, 0.6667, 0.1792], ["N", 0.3333, 0.1667, 0.1792], ["N", 0.5, 0.5, 0.1792], ["N", 0.6667, 0.8333, 0.1792], ["N", 0.5, 0.0, 0.1792], ["N", 0.6667, 0.3333, 0.1792], ["N", 0.8333, 0.6667, 0.1792], ["N", 0.8333, 0.1667, 0.1792], ["Ga", 0.0, 0.5, 0.2208], ["Ga", 0.1667, 0.8333, 0.2208], ["Ga", 0.0, 0.0, 0.2208], ["Ga", 0.1667, 0.3333, 0.2208], ["Ga", 0.3333, 0.6667, 0.2208], ["Ga", 0.3333, 0.1667, 0.2208], ["Ga", 0.5, 0.5, 0.2208], ["Ga", 0.6667, 0.8333, 0.2208], ["Ga", 0.5, 0.0, 0.2208], ["Ga", 0.6667, 0.3333, 0.2208], ["Ga", 0.8333, 0.6667, 0.2208], ["Ga", 0.8333, 0.1667, 0.2208], ["N", 0.1667, 0.6667, 0.2344], ["N", 0.3333, 1.0, 0.2344], ["N", 0.1667, 0.1667, 0.2344], ["N", 0.3333, 0.5, 0.2344], ["N", 0.5, 0.8333, 0.2344], ["N", 0.5, 0.3333, 0.2344], ["N", 0.6667, 0.6667, 0.2344], ["N", 0.8333, 1.0, 0.2344], ["N", 0.6667, 0.1667, 0.2344], ["N", 0.8333, 0.5, 0.2344], ["N", 0.0, 0.8333, 0.2344], ["N", 1.0, 0.3333, 0.2344], ["H", 0.3333, 1.0, 0.2561], ["H", 0.1667, 0.1667, 0.2561], ["H", 0.3333, 0.5, 0.2561], ["H", 0.5, 0.8333, 0.2561], ["H", 0.6667, 0.6667, 0.2561], ["H", 0.6667, 0.1667, 0.2561], ["H", 0.8333, 0.5, 0.2561], ["H", 0.0, 0.8333, 0.2561], ["H", 1.0, 0.3333, 0.2561], ["O", 0.4581, 0.8445, 0.8084], ["Ti", 0.4974, 0.3227, 0.65], ["O", 0.161, 0.4916, 0.906], ["O", 0.7107, 0.0434, 0.8502], ["In", 0.9756, 0.6315, 0.6636], ["In", 0.5078, 0.6487, 0.6634], ["Ti", 0.453, 0.9938, 0.82], ["O", 0.7681, 0.831, 0.8526], ["In", 0.0509, 0.4648, 0.824], ["O", 0.0992, 0.9216, 0.8538], ["O", 0.166, 0.3306, 0.6356], ["In", 0.9839, 0.8821, 0.7263], ["O", 0.4876, 0.527, 0.9607], ["Ti", 0.8637, 0.0946, 0.8217], ["O", 0.6465, 0.3274, 0.6353], ["O", 0.7958, 0.6682, 0.7457], ["In", 0.5083, 0.1153, 0.7158], ["In", 0.6699, 0.0142, 0.6565], ["In", 0.6722, 0.5065, 0.7135], ["In", 0.2812, 0.0231, 0.8775], ["O", 0.9099, 0.7583, 0.7991], ["O", 0.8373, 0.3637, 0.9151], ["O", 0.9016, 0.6191, 0.9101], ["O", 0.1596, 0.3093, 0.9618], ["O", 0.4538, 0.023, 0.8585], ["O", 0.7657, 0.9591, 0.7975], ["O", 0.619, 0.3001, 0.7403], ["O", 0.4853, 0.7591, 0.8803], ["In", 0.1712, 0.4876, 0.6625], ["In", 0.2732, 0.69, 0.8865], ["O", 0.9352, 0.3871, 0.863], ["O", 0.6754, 0.1458, 0.6901], ["O", 0.3423, 0.5041, 0.6902], ["O", 0.2654, 0.8583, 0.9047], ["O", 0.1549, 0.1408, 0.6848], ["O", 0.6095, 0.5965, 0.7989], ["O", 0.2971, 0.6938, 0.7466], ["In", 0.636, 0.1555, 0.8831], ["O", 0.3011, 0.2913, 0.9125], ["O", 0.7857, 0.8538, 0.9072], ["O", 0.4592, 0.1622, 0.9071], ["O", 0.7702, 0.4559, 0.782], ["Ti", 0.8347, 0.4839, 0.942], ["O", 0.6236, 0.0378, 0.7437], ["In", 0.2696, 0.0611, 0.7739], ["O", 0.0607, 0.7652, 0.7474], ["In", 0.3736, 0.5679, 0.7345], ["In", 0.688, 0.9288, 0.717], ["In", 0.8556, 0.3191, 0.7056], ["O", 0.8644, 0.9607, 0.7429], ["O", 0.9944, 0.9976, 0.9584], ["O", 0.6633, 0.3523, 0.8738], ["O", 0.8469, 0.6673, 0.6359], ["O", 0.6792, 0.3735, 0.9612], ["In", 0.0087, 0.8198, 0.9357], ["O", 0.8984, 0.269, 0.7457], ["O", 0.3646, 0.2591, 0.7925], ["O", 0.1685, 0.6587, 0.8486], ["Ti", 0.6597, 0.8895, 0.8761], ["In", 0.958, 0.9496, 0.8772], ["O", 0.3505, 0.2417, 0.8597], ["O", 0.1702, 0.6672, 0.6842], ["O", 0.5679, 0.7586, 0.7467], ["O", 0.0183, 0.5074, 0.6367], ["In", 0.0888, 0.7678, 0.8275], ["O", 0.0225, 0.3241, 0.6867], ["O", 0.9897, 0.5056, 0.9626], ["In", 0.7328, 0.7859, 0.7736], ["Ti", 0.9179, 0.6346, 0.7736], ["In", 0.8118, 0.016, 0.9376], ["In", 0.2249, 0.2457, 0.8255], ["O", 0.5189, 0.8362, 0.6842], ["O", 0.8257, 0.9876, 0.682], ["O", 0.5107, 0.9964, 0.9619], ["O", 0.0494, 0.1401, 0.799], ["O", 0.8546, 0.1893, 0.9617], ["O", 0.2078, 0.36, 0.7418], ["Ti", 0.4627, 0.3297, 0.8924], ["In", 0.7374, 0.2407, 0.7724], ["O", 0.8306, 0.6633, 0.959], ["O", 0.1536, 0.0812, 0.742], ["O", 0.6804, 0.0223, 0.905], ["O", 0.1739, 0.8342, 0.6364], ["O", 0.2933, 0.138, 0.9602], ["Ti", 0.8496, 0.4776, 0.8791], ["In", 0.0277, 0.1819, 0.7564], ["O", 0.0018, 0.129, 0.8539], ["O", 0.8834, 0.2598, 0.8075], ["O", 0.3585, 0.9765, 0.7471], ["O", 0.4864, 0.4548, 0.7374], ["In", 0.6426, 0.6574, 0.9343], ["O", 0.0102, 0.1846, 0.9146], ["In", 0.8314, 0.819, 0.6598], ["O", 0.5607, 0.139, 0.7977], ["In", 0.3585, 0.9965, 0.9397], ["O", 0.4845, 0.3072, 0.6889], ["O", 0.8808, 0.6071, 0.85], ["O", 0.3432, 0.1669, 0.6348], ["In", 0.4666, 0.8674, 0.7657], ["O", 0.5741, 0.5102, 0.9006], ["O", 0.8444, 0.4972, 0.6967], ["In", 0.0067, 0.1648, 0.6601], ["In", 0.3437, 0.8295, 0.6594], ["O", 0.1169, 0.0028, 0.91], ["O", 0.6635, 0.8197, 0.6353], ["O", 0.6757, 0.6669, 0.6876], ["In", 0.0802, 0.3192, 0.878], ["O", 0.4964, 0.9878, 0.6341], ["O", 0.0431, 0.6047, 0.7956], ["O", 0.192, 0.4055, 0.8399], ["O", 0.6773, 0.8332, 0.9601], ["In", 0.1841, 0.0003, 0.6615], ["In", 0.2967, 0.2931, 0.7111], ["In", 0.7458, 0.6585, 0.832], ["O", 0.2679, 0.946, 0.8088], ["In", 0.0212, 0.359, 0.9385], ["O", 0.0041, 0.8265, 0.6852], ["In", 0.2207, 0.7917, 0.7213], ["In", 0.5573, 0.4068, 0.7758], ["O", 0.0062, 0.9919, 0.6359], ["Ti", 0.1728, 0.1768, 0.9374], ["O", 0.1703, 0.8371, 0.9608], ["O", 0.4979, 0.4816, 0.6359], ["O", 0.8429, 0.1559, 0.6341], ["O", 0.3431, 0.6567, 0.637], ["O", 0.3252, 0.9669, 0.69]]}, "structure_after_r2scan": {"lattice_angstrom": [[9.567, 5.524, 0.0], [-9.567, 5.524, 0.0], [0.0, 0.0, 47.053]], "sites_fractional": [["Ga", 0.0024, 0.499, 0.5977], ["Ga", 0.1672, 0.8326, 0.5966], ["Ga", 0.0007, 0.9983, 0.5961], ["Ga", 0.1676, 0.3336, 0.5969], ["Ga", 0.3353, 0.6652, 0.5967], ["Ga", 0.3333, 0.1649, 0.5946], ["Ga", 0.5008, 0.499, 0.5958], ["Ga", 0.6671, 0.831, 0.5956], ["Ga", 0.5001, 0.9993, 0.5951], ["Ga", 0.6684, 0.3321, 0.5964], ["Ga", 0.8359, 0.6647, 0.5966], ["Ga", 0.8369, 0.1674, 0.5953], ["N", 0.1694, 0.6669, 0.5833], ["N", 0.333, 0.9984, 0.5822], ["N", 0.1666, 0.1662, 0.5827], ["N", 0.335, 0.4998, 0.5828], ["N", 0.5006, 0.8313, 0.5825], ["N", 0.501, 0.3327, 0.5823], ["N", 0.6685, 0.6644, 0.5829], ["N", 0.8342, 0.9976, 0.5824], ["N", 0.6681, 0.1663, 0.5826], ["N", 0.8354, 0.4982, 0.5833], ["N", 0.0016, 0.8324, 0.5826], ["N", 0.0022, 0.3347, 0.5824], ["Ga", 0.167, 0.6667, 0.5417], ["Ga", 0.3329, 0.9994, 0.5409], ["Ga", 0.1663, 0.1669, 0.5412], ["Ga", 0.3333, 0.5, 0.5413], ["Ga", 0.4998, 0.8327, 0.5411], ["Ga", 0.5005, 0.3335, 0.541], ["Ga", 0.6672, 0.6664, 0.5413], ["Ga", 0.8336, 0.9997, 0.5411], ["Ga", 0.667, 0.167, 0.5412], ["Ga", 0.834, 0.4998, 0.5416], ["Ga", 0.0004, 0.8333, 0.5413], ["Ga", 0.0005, 0.3341, 0.5413], ["N", 0.0, 0.5, 0.5275], ["N", 0.1667, 0.8333, 0.5275], ["N", 0.0, 0.0, 0.5275], ["N", 0.1667, 0.3333, 0.5275], ["N", 0.3333, 0.6667, 0.5275], ["N", 0.3333, 0.1667, 0.5275], ["N", 0.5, 0.5, 0.5275], ["N", 0.6667, 0.8333, 0.5275], ["N", 0.5, 0.0, 0.5275], ["N", 0.6667, 0.3333, 0.5275], ["N", 0.8333, 0.6667, 0.5275], ["N", 0.8333, 0.1667, 0.5275], ["Ga", 0.0, 0.5, 0.4859], ["Ga", 0.1667, 0.8333, 0.4859], ["Ga", 0.0, 0.0, 0.4859], ["Ga", 0.1667, 0.3333, 0.4859], ["Ga", 0.3333, 0.6667, 0.4859], ["Ga", 0.3333, 0.1667, 0.4859], ["Ga", 0.5, 0.5, 0.4859], ["Ga", 0.6667, 0.8333, 0.4859], ["Ga", 0.5, 0.0, 0.4859], ["Ga", 0.6667, 0.3333, 0.4859], ["Ga", 0.8333, 0.6667, 0.4859], ["Ga", 0.8333, 0.1667, 0.4859], ["N", 0.1667, 0.6667, 0.4723], ["N", 0.3333, 1.0, 0.4723], ["N", 0.1667, 0.1667, 0.4723], ["N", 0.3333, 0.5, 0.4723], ["N", 0.5, 0.8333, 0.4723], ["N", 0.5, 0.3333, 0.4723], ["N", 0.6667, 0.6667, 0.4723], ["N", 0.8333, 1.0, 0.4723], ["N", 0.6667, 0.1667, 0.4723], ["N", 0.8333, 0.5, 0.4723], ["N", 0.0, 0.8333, 0.4723], ["N", 1.0, 0.3333, 0.4723], ["Ga", 0.1667, 0.6667, 0.4307], ["Ga", 0.3333, 1.0, 0.4307], ["Ga", 0.1667, 0.1667, 0.4307], ["Ga", 0.3333, 0.5, 0.4307], ["Ga", 0.5, 0.8333, 0.4307], ["Ga", 0.5, 0.3333, 0.4307], ["Ga", 0.6667, 0.6667, 0.4307], ["Ga", 0.8333, 1.0, 0.4307], ["Ga", 0.6667, 0.1667, 0.4307], ["Ga", 0.8333, 0.5, 0.4307], ["Ga", 0.0, 0.8333, 0.4307], ["Ga", 1.0, 0.3333, 0.4307], ["N", 0.0, 0.5, 0.4171], ["N", 0.1667, 0.8333, 0.4171], ["N", 0.0, 0.0, 0.4171], ["N", 0.1667, 0.3333, 0.4171], ["N", 0.3333, 0.6667, 0.4171], ["N", 0.3333, 0.1667, 0.4171], ["N", 0.5, 0.5, 0.4171], ["N", 0.6667, 0.8333, 0.4171], ["N", 0.5, 0.0, 0.4171], ["N", 0.6667, 0.3333, 0.4171], ["N", 0.8333, 0.6667, 0.4171], ["N", 0.8333, 0.1667, 0.4171], ["Ga", 0.0, 0.5, 0.3755], ["Ga", 0.1667, 0.8333, 0.3755], ["Ga", 0.0, 0.0, 0.3755], ["Ga", 0.1667, 0.3333, 0.3755], ["Ga", 0.3333, 0.6667, 0.3755], ["Ga", 0.3333, 0.1667, 0.3755], ["Ga", 0.5, 0.5, 0.3755], ["Ga", 0.6667, 0.8333, 0.3755], ["Ga", 0.5, 0.0, 0.3755], ["Ga", 0.6667, 0.3333, 0.3755], ["Ga", 0.8333, 0.6667, 0.3755], ["Ga", 0.8333, 0.1667, 0.3755], ["N", 0.1667, 0.6667, 0.3619], ["N", 0.3333, 1.0, 0.3619], ["N", 0.1667, 0.1667, 0.3619], ["N", 0.3333, 0.5, 0.3619], ["N", 0.5, 0.8333, 0.3619], ["N", 0.5, 0.3333, 0.3619], ["N", 0.6667, 0.6667, 0.3619], ["N", 0.8333, 1.0, 0.3619], ["N", 0.6667, 0.1667, 0.3619], ["N", 0.8333, 0.5, 0.3619], ["N", 0.0, 0.8333, 0.3619], ["N", 1.0, 0.3333, 0.3619], ["H", 0.3333, 1.0, 0.3402], ["H", 0.1667, 0.1667, 0.3402], ["H", 0.3333, 0.5, 0.3402], ["H", 0.5, 0.8333, 0.3402], ["H", 0.6667, 0.6667, 0.3402], ["H", 0.6667, 0.1667, 0.3402], ["H", 0.8333, 0.5, 0.3402], ["H", 0.0, 0.8333, 0.3402], ["H", 1.0, 0.3333, 0.3402], ["Ga", 0.9977, 0.5021, 0.0022], ["Ga", 0.1667, 0.8377, 0.9993], ["Ga", 0.9963, 0.0012, 0.9985], ["Ga", 0.1646, 0.331, 0.0007], ["Ga", 0.3346, 0.6675, 0.0065], ["Ga", 0.3282, 0.1656, 0.9993], ["Ga", 0.4995, 0.503, 0.9977], ["Ga", 0.6658, 0.8324, 0.9991], ["Ga", 0.5013, 0.003, 0.9996], ["Ga", 0.6637, 0.3357, 0.9997], ["Ga", 0.8297, 0.6676, 0.9999], ["Ga", 0.8331, 0.1716, 0.0002], ["N", 0.1673, 0.6702, 0.0135], ["N", 0.3329, 0.0018, 0.0136], ["N", 0.1628, 0.1647, 0.0139], ["N", 0.3306, 0.4984, 0.0139], ["N", 0.5012, 0.8347, 0.0139], ["N", 0.4952, 0.3337, 0.0125], ["N", 0.6654, 0.6673, 0.0138], ["N", 0.8311, 0.002, 0.0131], ["N", 0.6666, 0.1711, 0.0137], ["N", 0.8317, 0.5029, 0.0143], ["N", 0.9981, 0.8347, 0.0128], ["N", 0.0015, 0.3374, 0.0142], ["Ga", 0.1657, 0.6676, 0.0558], ["Ga", 0.3335, 0.0008, 0.0548], ["Ga", 0.166, 0.1655, 0.055], ["Ga", 0.3334, 0.4981, 0.0556], ["Ga", 0.5023, 0.8354, 0.0557], ["Ga", 0.4992, 0.3333, 0.0543], ["Ga", 0.6666, 0.6667, 0.0548], ["Ga", 0.8335, 0.0003, 0.0546], ["Ga", 0.6669, 0.1678, 0.0549], ["Ga", 0.8322, 0.5004, 0.0554], ["Ga", 0.9993, 0.8338, 0.0545], ["Ga", 0.0001, 0.3333, 0.0554], ["N", 0.0, 0.5, 0.0688], ["N", 0.1667, 0.8333, 0.0688], ["N", 0.0, 0.0, 0.0688], ["N", 0.1667, 0.3333, 0.0688], ["N", 0.3333, 0.6667, 0.0688], ["N", 0.3333, 0.1667, 0.0688], ["N", 0.5, 0.5, 0.0688], ["N", 0.6667, 0.8333, 0.0688], ["N", 0.5, 0.0, 0.0688], ["N", 0.6667, 0.3333, 0.0688], ["N", 0.8333, 0.6667, 0.0688], ["N", 0.8333, 0.1667, 0.0688], ["Ga", 0.0, 0.5, 0.1104], ["Ga", 0.1667, 0.8333, 0.1104], ["Ga", 0.0, 0.0, 0.1104], ["Ga", 0.1667, 0.3333, 0.1104], ["Ga", 0.3333, 0.6667, 0.1104], ["Ga", 0.3333, 0.1667, 0.1104], ["Ga", 0.5, 0.5, 0.1104], ["Ga", 0.6667, 0.8333, 0.1104], ["Ga", 0.5, 0.0, 0.1104], ["Ga", 0.6667, 0.3333, 0.1104], ["Ga", 0.8333, 0.6667, 0.1104], ["Ga", 0.8333, 0.1667, 0.1104], ["N", 0.1667, 0.6667, 0.124], ["N", 0.3333, 1.0, 0.124], ["N", 0.1667, 0.1667, 0.124], ["N", 0.3333, 0.5, 0.124], ["N", 0.5, 0.8333, 0.124], ["N", 0.5, 0.3333, 0.124], ["N", 0.6667, 0.6667, 0.124], ["N", 0.8333, 1.0, 0.124], ["N", 0.6667, 0.1667, 0.124], ["N", 0.8333, 0.5, 0.124], ["N", 0.0, 0.8333, 0.124], ["N", 1.0, 0.3333, 0.124], ["Ga", 0.1667, 0.6667, 0.1656], ["Ga", 0.3333, 1.0, 0.1656], ["Ga", 0.1667, 0.1667, 0.1656], ["Ga", 0.3333, 0.5, 0.1656], ["Ga", 0.5, 0.8333, 0.1656], ["Ga", 0.5, 0.3333, 0.1656], ["Ga", 0.6667, 0.6667, 0.1656], ["Ga", 0.8333, 1.0, 0.1656], ["Ga", 0.6667, 0.1667, 0.1656], ["Ga", 0.8333, 0.5, 0.1656], ["Ga", 0.0, 0.8333, 0.1656], ["Ga", 1.0, 0.3333, 0.1656], ["N", 0.0, 0.5, 0.1792], ["N", 0.1667, 0.8333, 0.1792], ["N", 0.0, 0.0, 0.1792], ["N", 0.1667, 0.3333, 0.1792], ["N", 0.3333, 0.6667, 0.1792], ["N", 0.3333, 0.1667, 0.1792], ["N", 0.5, 0.5, 0.1792], ["N", 0.6667, 0.8333, 0.1792], ["N", 0.5, 0.0, 0.1792], ["N", 0.6667, 0.3333, 0.1792], ["N", 0.8333, 0.6667, 0.1792], ["N", 0.8333, 0.1667, 0.1792], ["Ga", 0.0, 0.5, 0.2208], ["Ga", 0.1667, 0.8333, 0.2208], ["Ga", 0.0, 0.0, 0.2208], ["Ga", 0.1667, 0.3333, 0.2208], ["Ga", 0.3333, 0.6667, 0.2208], ["Ga", 0.3333, 0.1667, 0.2208], ["Ga", 0.5, 0.5, 0.2208], ["Ga", 0.6667, 0.8333, 0.2208], ["Ga", 0.5, 0.0, 0.2208], ["Ga", 0.6667, 0.3333, 0.2208], ["Ga", 0.8333, 0.6667, 0.2208], ["Ga", 0.8333, 0.1667, 0.2208], ["N", 0.1667, 0.6667, 0.2344], ["N", 0.3333, 1.0, 0.2344], ["N", 0.1667, 0.1667, 0.2344], ["N", 0.3333, 0.5, 0.2344], ["N", 0.5, 0.8333, 0.2344], ["N", 0.5, 0.3333, 0.2344], ["N", 0.6667, 0.6667, 0.2344], ["N", 0.8333, 1.0, 0.2344], ["N", 0.6667, 0.1667, 0.2344], ["N", 0.8333, 0.5, 0.2344], ["N", 0.0, 0.8333, 0.2344], ["N", 1.0, 0.3333, 0.2344], ["H", 0.3333, 1.0, 0.2561], ["H", 0.1667, 0.1667, 0.2561], ["H", 0.3333, 0.5, 0.2561], ["H", 0.5, 0.8333, 0.2561], ["H", 0.6667, 0.6667, 0.2561], ["H", 0.6667, 0.1667, 0.2561], ["H", 0.8333, 0.5, 0.2561], ["H", 0.0, 0.8333, 0.2561], ["H", 1.0, 0.3333, 0.2561], ["O", 0.4709, 0.8933, 0.8074], ["Ti", 0.4956, 0.326, 0.6501], ["O", 0.1584, 0.4955, 0.9054], ["O", 0.7213, 0.0579, 0.8521], ["In", 0.9768, 0.6391, 0.663], ["In", 0.5065, 0.6525, 0.6635], ["Ti", 0.4468, 0.0323, 0.8177], ["O", 0.7689, 0.8396, 0.8533], ["In", 0.0411, 0.4704, 0.8234], ["O", 0.098, 0.929, 0.8548], ["O", 0.1637, 0.3361, 0.6354], ["In", 0.9676, 0.888, 0.7256], ["O", 0.4859, 0.5292, 0.9609], ["Ti", 0.8606, 0.0982, 0.8214], ["O", 0.6443, 0.3295, 0.6355], ["O", 0.794, 0.682, 0.745], ["In", 0.5047, 0.1279, 0.7151], ["In", 0.6696, 0.0151, 0.656], ["In", 0.6699, 0.5119, 0.7141], ["In", 0.2818, 0.0305, 0.8776], ["O", 0.9036, 0.7662, 0.7995], ["O", 0.838, 0.3686, 0.915], ["O", 0.897, 0.6228, 0.9104], ["O", 0.1569, 0.3111, 0.9616], ["O", 0.4584, 0.0478, 0.8562], ["O", 0.759, 0.9572, 0.799], ["O", 0.6276, 0.3139, 0.7379], ["O", 0.4825, 0.7635, 0.8779], ["In", 0.1692, 0.4931, 0.6625], ["In", 0.271, 0.693, 0.8854], ["O", 0.9269, 0.3914, 0.8624], ["O", 0.6754, 0.1399, 0.6916], ["O", 0.3406, 0.5112, 0.6905], ["O", 0.2731, 0.866, 0.9034], ["O", 0.1605, 0.1543, 0.6834], ["O", 0.6014, 0.5978, 0.799], ["O", 0.2881, 0.7033, 0.7455], ["In", 0.6376, 0.1626, 0.883], ["O", 0.299, 0.2928, 0.9127], ["O", 0.7854, 0.8599, 0.9075], ["O", 0.457, 0.1669, 0.907], ["O", 0.7684, 0.4696, 0.7807], ["Ti", 0.8346, 0.4872, 0.9423], ["O", 0.6176, 0.0512, 0.7457], ["In", 0.2451, 0.0638, 0.7724], ["O", 0.0593, 0.7861, 0.7482], ["In", 0.3694, 0.577, 0.7347], ["In", 0.6846, 0.9496, 0.7172], ["In", 0.8519, 0.3275, 0.7048], ["O", 0.8529, 0.9704, 0.7434], ["O", 0.9915, 0.0004, 0.9587], ["O", 0.6588, 0.3599, 0.8748], ["O", 0.847, 0.6724, 0.6355], ["O", 0.6796, 0.3751, 0.9614], ["In", 0.003, 0.8244, 0.9363], ["O", 0.8973, 0.2825, 0.7452], ["O", 0.3463, 0.2636, 0.7914], ["O", 0.161, 0.664, 0.8484], ["Ti", 0.658, 0.8948, 0.876], ["In", 0.959, 0.9616, 0.8779], ["O", 0.3492, 0.2523, 0.8594], ["O", 0.1685, 0.6739, 0.6842], ["O", 0.5586, 0.7688, 0.7465], ["O", 0.0172, 0.512, 0.6365], ["In", 0.083, 0.7761, 0.8278], ["O", 0.0186, 0.329, 0.6864], ["O", 0.9898, 0.5078, 0.9626], ["In", 0.7206, 0.7883, 0.7731], ["Ti", 0.9156, 0.6474, 0.7736], ["In", 0.8052, 0.0184, 0.9377], ["In", 0.2162, 0.2508, 0.8255], ["O", 0.5185, 0.8409, 0.6841], ["O", 0.8266, 0.9907, 0.6823], ["O", 0.5074, 0.9973, 0.9618], ["O", 0.0423, 0.1438, 0.7981], ["O", 0.8528, 0.1927, 0.9618], ["O", 0.2045, 0.3713, 0.7417], ["Ti", 0.4612, 0.3366, 0.8921], ["In", 0.7347, 0.2521, 0.7718], ["O", 0.8284, 0.6642, 0.9594], ["O", 0.1387, 0.0902, 0.7399], ["O", 0.6701, 0.0213, 0.9056], ["O", 0.1732, 0.8389, 0.6364], ["O", 0.2921, 0.1409, 0.9602], ["Ti", 0.8458, 0.4855, 0.8792], ["In", 0.0221, 0.194, 0.7561], ["O", 0.0065, 0.1373, 0.8529], ["O", 0.875, 0.2619, 0.8065], ["O", 0.3511, 0.9921, 0.7463], ["O", 0.4832, 0.4602, 0.7381], ["In", 0.6409, 0.6602, 0.9346], ["O", 0.0067, 0.1866, 0.9138], ["In", 0.8306, 0.8229, 0.6597], ["O", 0.5548, 0.1878, 0.7965], ["In", 0.3571, 0.9996, 0.9392], ["O", 0.4801, 0.3061, 0.6891], ["O", 0.8745, 0.6145, 0.8503], ["O", 0.3436, 0.1709, 0.6344], ["In", 0.4537, 0.8761, 0.7649], ["O", 0.5679, 0.5186, 0.9001], ["O", 0.8432, 0.5058, 0.6958], ["In", 0.0053, 0.1697, 0.66], ["In", 0.343, 0.834, 0.6594], ["O", 0.1166, 0.007, 0.9107], ["O", 0.6629, 0.8228, 0.6352], ["O", 0.6745, 0.6668, 0.6867], ["In", 0.0721, 0.3245, 0.8771], ["O", 0.4965, 0.9909, 0.634], ["O", 0.0399, 0.6158, 0.7954], ["O", 0.1846, 0.4134, 0.8387], ["O", 0.675, 0.8346, 0.9604], ["In", 0.1838, 0.0073, 0.6612], ["In", 0.294, 0.3027, 0.7112], ["In", 0.7387, 0.6653, 0.832], ["O", 0.2565, 0.9605, 0.8078], ["In", 0.0198, 0.361, 0.9382], ["O", 0.0052, 0.8344, 0.6854], ["In", 0.2119, 0.804, 0.7205], ["In", 0.5484, 0.4012, 0.7771], ["O", 0.0055, 0.9962, 0.6358], ["Ti", 0.172, 0.1785, 0.9375], ["O", 0.1679, 0.8407, 0.9603], ["O", 0.4959, 0.4842, 0.6358], ["O", 0.8413, 0.1595, 0.6339], ["O", 0.3425, 0.6607, 0.637], ["O", 0.3261, 0.9746, 0.6892]]}, "definitions": "The barrier for holes is the channel's valence edge less the insulator's, and that for electrons is the insulator's conduction edge less the channel's. By our own rule, the glass's valence edge passes over one filled level for every 20 anions, which in oxides usually puts it 0.2 to 0.7 eV under the highest, and with nitrogen can put it further. Its conduction edge passes over up to as many empty levels that are spread over fewer than ten atoms.", "run_times": ["r²SCAN and HSE06 on the channel's crystal (4 atoms): 11 s on 16 vCPUs (Intel Xeon).", "melt, quench and vibrations of the glass with PET-MAD, 6 runs (117 atoms): 2,919 to 3,316 s each on 4 vCPUs (AMD EPYC).", "r²SCAN relaxation of the glass in the DFT code, 6 runs (117 atoms): 172 to 987 s each on 16 vCPUs (AMD EPYC, Intel Xeon).", "levels of the glass in the DFT code, once with HSE06 and twice with dielectric-dependent PBE0, 6 runs (117 atoms): 412 to 1,124 s each on 16 vCPUs (AMD EPYC, Intel Xeon).", "melt and quench of the insulator on the channel with PET-MAD, 10 runs (294 atoms): 787 to 2,354 s each on 16 vCPUs (AMD EPYC, Intel Xeon).", "r²SCAN relaxation of the stack in the DFT code, 10 runs (384 atoms): 371 to 877 s each on 16 vCPUs (AMD EPYC, Intel Xeon)."]}